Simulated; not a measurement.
{"formula": "C15H18N2O5", "space_group": "P-1", "property": "electric field gradients and quadrupole couplings", "method": {"name": "r²SCAN+rVV10", "program": "dft", "known_error": "In our tests on 74 crystals, 83 quadrupole couplings of various elements lay typically 10% from the measured ones, and within 25% four times in five, though small ones can be far off."}, "notes": ["The gradients are for atoms at rest. Vzz is the tensor's principal value of largest size. A coupling is the size of eQVzz/h, for the isotope's tabulated quadrupole moment Q (Stone, IAEA, INDC(NDS)-0833, 2021). A site's number counts its element's sites in the structure's order.", "Our tests had no ²H, and no ¹⁴N in a molecule. Where water or a CH₃, NH₃ or NH₄ group turns, a measured coupling is an average, and can be far smaller.", "The remaining notes are on the crystal's structure and ground state.", "In a crystal of molecules, the gap in r²SCAN+rVV10 was typically 35 to 45% narrower than by G₀W₀ in our tests."], "caution": "Some of these results are doubtful; see the notes after them.", "structure": {"cell": {"a": 6.66, "b": 10.623, "c": 11.306, "alpha": 115.27, "beta": 101.11, "gamma": 97.89}, "sites": [["C", "2i", 0.1649, 0.2902, 0.0193], ["C", "2i", 0.2049, 0.0716, 0.2501], ["C", "2i", 0.1975, 0.6778, 0.5864], ["C", "2i", 0.2094, -0.0008, 0.3269], ["C", "2i", 0.2267, 0.8118, 0.5907], ["C", "2i", 0.2319, 0.6768, 0.7109], ["C", "2i", 0.2407, 0.3021, 0.2362], ["C", "2i", 0.2538, 0.2214, 0.3144], ["C", "2i", 0.2621, 0.0746, 0.4694], ["C", "2i", 0.2612, 0.9971, 0.5489], ["C", "2i", 0.2879, 0.9419, 0.7134], ["C", "2i", 0.2905, 0.8053, 0.8342], ["C", "2i", 0.3108, 0.2975, 0.4567], ["C", "2i", 0.3146, 0.2252, 0.5334], ["C", "2i", 0.3189, 0.9389, 0.8378], ["H", "2i", 0.039, 0.4099, 0.812], ["H", "2i", 0.0203, 0.328, 0.0194], ["H", "2i", 0.1568, 0.2107, 0.917], ["H", "2i", 0.168, 0.5531, 0.2448], ["H", "2i", 0.1545, 0.5796, 0.4908], ["H", "2i", 0.1613, 0.0122, 0.1399], ["H", "2i", 0.1712, 0.7782, 0.3876], ["H", "2i", 0.1699, 0.8829, 0.2749], ["H", "2i", 0.216, 0.5758, 0.7145], ["H", "2i", 0.3007, 0.3807, 0.058], ["H", "2i", 0.3147, 0.7989, 0.9291], ["H", "2i", 0.3104, 0.6742, 0.1596], ["H", "2i", 0.3525, 0.4138, 0.5065], ["H", "2i", 0.3566, 0.2854, 0.6434], ["H", "2i", 0.3474, 0.5631, 0.9535], ["H", "2i", 0.3629, 0.0369, 0.9337], ["H", "2i", 0.3949, 0.4163, 0.867], ["H", "2i", 0.4743, 0.2131, 0.8054], ["O", "2i", 0.1167, 0.6275, 0.2273], ["O", "2i", 0.1857, 0.218, 0.1015], ["O", "2i", 0.2744, 0.4332, 0.2886], ["O", "2i", 0.297, 0.477, 0.8647], ["O", "2i", 0.4285, 0.6919, 0.1239], ["N", "2i", 0.2101, 0.851, 0.4894], ["N", "2i", 0.3083, 0.0556, 0.6843]], "relaxed_in": "r²SCAN+rVV10", "starting_structure": "a measured one from the Crystallography Open Database"}, "values": {"sites": {"C1": {"Vzz_1e21_V_per_m2": 4.89, "asymmetry": 0.08}, "C2": {"Vzz_1e21_V_per_m2": 3.3, "asymmetry": 0.09}, "C3": {"Vzz_1e21_V_per_m2": 2.3, "asymmetry": 0.33}, "C4": {"Vzz_1e21_V_per_m2": 2.61, "asymmetry": 0.19}, "C5": {"Vzz_1e21_V_per_m2": -2.71, "asymmetry": 0.1}, "C6": {"Vzz_1e21_V_per_m2": 2.85, "asymmetry": 0.09}, "C7": {"Vzz_1e21_V_per_m2": -3.52, "asymmetry": 0.91}, "C8": {"Vzz_1e21_V_per_m2": 1.94, "asymmetry": 0.86}, "C9": {"Vzz_1e21_V_per_m2": 2.6, "asymmetry": 0.59}, "C10": {"Vzz_1e21_V_per_m2": -2.04, "asymmetry": 0.32}, "C11": {"Vzz_1e21_V_per_m2": -2.21, "asymmetry": 0.49}, "C12": {"Vzz_1e21_V_per_m2": 2.55, "asymmetry": 0.11}, "C13": {"Vzz_1e21_V_per_m2": 3.43, "asymmetry": 0.11}, "C14": {"Vzz_1e21_V_per_m2": 2.79, "asymmetry": 0.19}, "C15": {"Vzz_1e21_V_per_m2": 2.47, "asymmetry": 0.21}, "H1": {"Vzz_1e21_V_per_m2": 2.84, "asymmetry": 0.14, "isotope": "2H", "quadrupole_coupling_size_MHz": 0.196, "highest_NQR_line_MHz": 0.154}, "H2": {"Vzz_1e21_V_per_m2": 2.72, "asymmetry": 0.08, "isotope": "2H", "quadrupole_coupling_size_MHz": 0.188, "highest_NQR_line_MHz": 0.145}, "H3": {"Vzz_1e21_V_per_m2": 2.75, "asymmetry": 0.09, "isotope": "2H", "quadrupole_coupling_size_MHz": 0.19, "highest_NQR_line_MHz": 0.146}, "H4": {"Vzz_1e21_V_per_m2": 3.38, "asymmetry": 0.11, "isotope": "2H", "quadrupole_coupling_size_MHz": 0.234, "highest_NQR_line_MHz": 0.182}, "H5": {"Vzz_1e21_V_per_m2": 2.84, "asymmetry": 0.08, "isotope": "2H", "quadrupole_coupling_size_MHz": 0.196, "highest_NQR_line_MHz": 0.151}, "H6": {"Vzz_1e21_V_per_m2": 2.87, "asymmetry": 0.05, "isotope": "2H", "quadrupole_coupling_size_MHz": 0.198, "highest_NQR_line_MHz": 0.151}, "H7": {"Vzz_1e21_V_per_m2": 2.69, "asymmetry": 0.17, "isotope": "2H", "quadrupole_coupling_size_MHz": 0.186, "highest_NQR_line_MHz": 0.148}, "H8": {"Vzz_1e21_V_per_m2": 2.87, "asymmetry": 0.09, "isotope": "2H", "quadrupole_coupling_size_MHz": 0.198, "highest_NQR_line_MHz": 0.153}, "H9": {"Vzz_1e21_V_per_m2": 2.82, "asymmetry": 0.07, "isotope": "2H", "quadrupole_coupling_size_MHz": 0.195, "highest_NQR_line_MHz": 0.149}, "H10": {"Vzz_1e21_V_per_m2": 2.76, "asymmetry": 0.08, "isotope": "2H", "quadrupole_coupling_size_MHz": 0.191, "highest_NQR_line_MHz": 0.147}, "H11": {"Vzz_1e21_V_per_m2": 2.85, "asymmetry": 0.07, "isotope": "2H", "quadrupole_coupling_size_MHz": 0.197, "highest_NQR_line_MHz": 0.151}, "H12": {"Vzz_1e21_V_per_m2": 3.32, "asymmetry": 0.11, "isotope": "2H", "quadrupole_coupling_size_MHz": 0.23, "highest_NQR_line_MHz": 0.178}, "H13": {"Vzz_1e21_V_per_m2": 2.86, "asymmetry": 0.04, "isotope": "2H", "quadrupole_coupling_size_MHz": 0.198, "highest_NQR_line_MHz": 0.15}, "H14": {"Vzz_1e21_V_per_m2": 2.9, "asymmetry": 0.06, "isotope": "2H", "quadrupole_coupling_size_MHz": 0.201, "highest_NQR_line_MHz": 0.153}, "H15": {"Vzz_1e21_V_per_m2": 3.43, "asymmetry": 0.13, "isotope": "2H", "quadrupole_coupling_size_MHz": 0.237, "highest_NQR_line_MHz": 0.185}, "H16": {"Vzz_1e21_V_per_m2": 2.88, "asymmetry": 0.06, "isotope": "2H", "quadrupole_coupling_size_MHz": 0.199, "highest_NQR_line_MHz": 0.152}, "H17": {"Vzz_1e21_V_per_m2": 3.32, "asymmetry": 0.14, "isotope": "2H", "quadrupole_coupling_size_MHz": 0.229, "highest_NQR_line_MHz": 0.18}, "H18": {"Vzz_1e21_V_per_m2": 2.54, "asymmetry": 0.14, "isotope": "2H", "quadrupole_coupling_size_MHz": 0.176, "highest_NQR_line_MHz": 0.138}, "O1": {"Vzz_1e21_V_per_m2": -11.9, "asymmetry": 0.85, "isotope": "17O", "quadrupole_coupling_size_MHz": 7.36, "highest_NQR_line_MHz": 1.99}, "O2": {"Vzz_1e21_V_per_m2": 15.8, "asymmetry": 0.36, "isotope": "17O", "quadrupole_coupling_size_MHz": 9.81, "highest_NQR_line_MHz": 2.87}, "O3": {"Vzz_1e21_V_per_m2": -14.1, "asymmetry": 0.23, "isotope": "17O", "quadrupole_coupling_size_MHz": 8.71, "highest_NQR_line_MHz": 2.59}, "O4": {"Vzz_1e21_V_per_m2": -13.1, "asymmetry": 0.81, "isotope": "17O", "quadrupole_coupling_size_MHz": 8.14, "highest_NQR_line_MHz": 2.22}, "O5": {"Vzz_1e21_V_per_m2": -11.5, "asymmetry": 0.86, "isotope": "17O", "quadrupole_coupling_size_MHz": 7.12, "highest_NQR_line_MHz": 1.93}, "N1": {"Vzz_1e21_V_per_m2": -4.91, "asymmetry": 0.53, "Vzz_axis": "along a", "isotope": "14N", "quadrupole_coupling_size_MHz": 2.42, "highest_NQR_line_MHz": 2.14}, "N2": {"Vzz_1e21_V_per_m2": -6.17, "asymmetry": 0.51, "Vzz_axis": "at 53° to its shortest bond (to C)", "isotope": "14N", "quadrupole_coupling_size_MHz": 3.05, "highest_NQR_line_MHz": 2.68}}}, "ground_state": {"method": "r²SCAN+rVV10", "program": "dft", "energy_above_hull_meV_per_atom": 139, "magnetic_order": "none"}, "notes_on_the_results": {"notes": ["By Löwdin's projections, N1's p orbital along the axis of Vzz holds 1.51 electrons, and the two across it 1.25 each on average; N2's p orbital along the axis of Vzz holds 1.52 electrons, and the two across it 1.22 each on average. These counts move charge from anions to cations, so they compare only between sites with like neighbours, and to about 0.03 electron. In our tests such counts followed large changes of a gradient, but not always those of about 10%.", "Where the asymmetry is near 1, Vzz's sign and axis say little.", "The remaining notes are on the crystal's structure and ground state.", "Its volume ends 6% smaller than in the measured structure from which it began. The calculation leaves out thermal and zero-point expansion."]}, "run_times": {"this_property": ["r²SCAN+rVV10 single point with electric field gradients (80 atoms, 80 k-points): 30 s on 16 vCPUs (AMD EPYC).", "r²SCAN+rVV10 single point (80 atoms, 80 k-points): 1.8 min on 16 vCPUs (Intel Xeon).", "Together these used 36 vCPU-minutes."]}}